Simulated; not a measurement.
{"formula": "ZnRh2O4", "space_group": "Fd-3m", "property": "point defect", "of": {"defect": "Gd on Zn's site"}, "method": {"name": "DD-RSH-CAM supercell at one k-point, with the atoms held where r²SCAN left them after a search in PBEsol, and corrected for its size, with the 4f electrons of Gd held in the core, as many as Gd³⁺ has", "program": "VASP 6.6.1, with our DFT code for the band gap and the permittivities, and pydefect 0.10.1 for the correction", "known_error": "This sort of defect wasn't checked systematically, but donors' levels deeper than 0.1 eV were 0.4 eV from measured ones on average, and anion vacancies' 0.2 eV; any level at which the 4f shell of Gd gains or loses an electron is missing, and so is any charge that needs one."}, "notes": ["Charges from +1 to −1 were calculated, in a supercell of 84 atoms whose images lie 10.4 Å apart. There, at one mean-value k-point, away from Γ, VASP relaxed nine defect structures with PBEsol, and then, with r²SCAN, the best at each charge that the defect held. A relaxation stops, often at its first step in the second functional, once it is predicted to gain under 4 meV more in the first or 8 meV in the second, and that gain is counted. One that runs out of steps may have up to 50 meV left. The size correction (after Kumagai and Oba) uses a static permittivity of 11.0.", "Only the nearest neighbours are listed, so longer bonds may be left out.", "The remaining notes are on the crystal's structure and ground state.", "The gap of an oxide of Zn, Cd, In or tetravalent Sn in r²SCAN is often half the real one."], "caution": "Some of these results are doubtful; see the notes after them.", "values": {"host_band_gap_eV": 3.69, "stable_charges": [1, 0], "further_charges_may_be_stable": true, "transition_levels": [{"charges": "+1/0", "above_valence_band_eV": 3.18, "below_conduction_band_eV": 0.51}]}, "structure": {"origin_choice": 2, "cell": {"a": 8.521}, "sites": [["Zn", "8a", 0.125, 0.125, 0.125], ["Rh", "16d", 0.5, 0.5, 0.5], ["O", "32e", 0.2599, 0.2599, 0.2599]], "relaxed_in": "r²SCAN", "starting_structure": "a measured one from the Crystallography Open Database"}, "ground_state": {"method": "r²SCAN", "program": "our DFT code", "energy_above_hull_meV_per_atom": 0, "magnetic_order": "none"}, "notes_on_the_results": {"notes": ["VASP then ran DD-RSH-CAM on two of the defect's structures and on the perfect cell, with the atoms held. Those are the states that were stable in r²SCAN or might become so, and the hybrid hasn't tested any other charge. The valence-band top is the perfect cell's highest level, moved by r²SCAN's step from its k-point to the true top, and the gap of 3.7 eV is DD-RSH-CAM's by our DFT code. DD-RSH-CAM's share of exact exchange falls from 100% at short range to 14% at long range, which is the inverse of the crystal's electronic permittivity, and is half way between at 0.3 Å. Where a band edge is made of d levels whose shell isn't full, DD-RSH-CAM's gap can be far too wide: by 1 to 3 eV in the monoxides from MnO to NiO (Liu et al., 2020, J. Phys.: Condens. Matter 32, 015502). In our tests it is 0.7 eV too wide in TiO₂, whose shell is empty, and in LiCoO₂, whose cobalt has no moment, it is 6.5 eV where HSE06 gives 4.2.", "As the Fermi level rises through the gap, the defect's charge goes from +1 to 0. (+1/0) lies 3.18 eV above the valence-band top and 0.51 eV below the conduction-band bottom. No negative state was found to be stable in the gap (but no starting structure put a second electron into the first one's distortion).", "Counting from the valence-band top, the study from r²SCAN's energies, in HSE06's gap of 2.9 eV, has (+1/0) at 2.78 eV. That puts (+1/0) 0.12 eV below HSE06's conduction-band bottom. That study's energy at a charge of 0 isn't plain r²SCAN's, whose self-interaction tends to spread a carrier. The trapped electron's energy is taken from its orbital, as calculated in the same structure without that carrier.", "At a charge of +1, it has 4 O at 2.13 Å, where Zn had 4 O at 1.99 Å. At a charge of 0, with one unpaired electron and 78% of the atoms' spin on one Rh, it has 4 O at 2.11 to 2.14 Å, where Zn had 4 O at 1.99 Å.", "At a charge of 0, DD-RSH-CAM leaves a force of 1.0 eV/Å, net of any in the perfect cell, on an atom, so that state might gain up to some tenths of an eV by relaxing.", "The 4f electrons of Gd are held in the core, so any band edge, level or trapping that they would bring is left out. At a charge of −1 the extra electrons spread widely from each of the search's usual starting structures that settled in PBEsol, whose conduction band lies too low. So three distorted starting structures were relaxed again at a k-point where that band lies 0.14 eV higher. None gave a settled structure with those electrons localised in the gap. A DX centre isn't ruled out."]}, "run_times": {"this_property": ["Our DFT code, r²SCAN DFPT permittivity and Born charges with their ground state (14 atoms, 5×5×5 k-mesh, further k-points of its own for the field's response): 18 s on 16 vCPUs (AMD EPYC).", "Our DFT code, RPA@r²SCAN dielectric matrix at one q-point with its ground state (14 atoms, 4 k-points, 645 empty bands, 150 eV screening cutoff): 8 s on 16 vCPUs (Intel Xeon).", "Our DFT code, DD-RSH-CAM single point (14 atoms, 5×5×5 k-mesh): 21 s on 16 vCPUs (Intel Xeon 6975P-C).", "Our DFT code, DD-RSH-CAM's screened stand-in single point with band energies (14 atoms, 5×5×5 k-mesh, bands at 3 k-points): 75 s on 16 vCPUs (AMD EPYC).", "Our DFT code, r²SCAN single point (14 atoms, 4×4×4 k-mesh): 4 s on 4 vCPUs (AMD EPYC 9R14).", "Our DFT code, HSE06 single point with band energies (14 atoms, 5×5×5 k-mesh, bands at 3 k-points): 57 s on 16 vCPUs (AMD EPYC).", "Our DFT code, r²SCAN single point with band energies (14 atoms, 5×5×5 k-mesh, bands at 4 k-points): 7 s on 4 vCPUs (AMD EPYC).", "Our DFT code, r²SCAN DFPT Γ-point phonons, permittivity and Born charges with their ground state (14 atoms, 5×5×5 k-mesh, further k-points of its own for the field's response): 37 s on 16 vCPUs (AMD EPYC).", "pydefect, finite-size charge corrections, 12 runs: 2 to 4 s each on 4 vCPUs, summing to 36 s.", "Its runs, timed or not, include those on the perfect crystal, and the semilocal search for the defect's structures."]}}